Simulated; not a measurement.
{"formula": "WCo3", "space_group": "I4/mmm", "property": "magnetocrystalline anisotropy and orbital moments", "method": {"name": "r²SCAN with spin–orbit coupling, in the projected form, by second variation, summed by tetrahedra", "program": "dft", "known_error": "On 20 ferromagnetic metals in our tests, given their measured structures and orders, it had the measured easy direction for 16 and the anisotropy constant within a factor of two for 10, but another order can reverse its sign. r²SCAN has no unique form for spins that can tilt. On 60 random magnets with small cells, in the DFT code but with smearing, older PAW data and coarser k-meshes, the spin–orbit part in its multicollinear form, which we trust less, differed from the projected form's by a median of 21%, and had the other sign for 6. In the projected form, second variation came within 10% of self-consistent runs for 56 of the 58 of those that had both."}, "notes": ["The anisotropy field is 2K/M, the magnetic hardness is √(K/μ₀M²), and the bound on the energy product is for a coercivity as large as that field.", "With so heavy an element, second variation can be a third off a self-consistent result.", "The anisotropy is for 0 K, and includes the dipolar energy. We haven't tested the orbital moments against measurements.", "An element's sites are numbered as they come in the structure.", "The remaining notes are on the crystal's structure and ground state.", "r²SCAN puts the magnetic metals Cr, Fe and Co too low in energy beside many of their compounds, so one that has been made can seem unstable, most of all where that element is among its competing phases.", "r²SCAN can give a metal moments that are too large, or that the real one lacks, and can choose the wrong order."], "structure": {"cell": {"a": 3.602, "c": 7.093}, "sites": [["W", "2a", 0, 0, 0], ["Co", "2b", 0, 0, 0.5], ["Co", "4d", 0, 0.5, 0.25]], "relaxed_in": "r²SCAN", "starting_structure": "a calculated one from the Open Quantum Materials Database"}, "values": {"anisotropy_constant_MJ_per_m3": 3.49, "anisotropy_energy_meV_per_magnetic_atom": 0.33, "easy_axis": "c", "direction_is_clear_of_the_k_point_error": true, "anisotropy_field_T": 16, "magnetic_hardness_parameter": 3.75, "bound_on_the_energy_product_kJ_per_m3": 62, "spin_magnetisation_T": 0.56, "orbital_moments_μB": {"spins along c": {"W": 0.041, "Co1": 0.089, "Co2": 0.013}, "spins along a": {"W": 0.015, "Co1": 0.065, "Co2": 0.018}}}, "ground_state": {"method": "r²SCAN", "program": "dft", "energy_above_hull_meV_per_atom": 137, "magnetic_order": "ferromagnetic"}, "notes_on_the_results": {"notes": ["Spin–orbit coupling is added to the collinear state by second variation. In r²SCAN the spin moments within atomic spheres are W −0.17, Co1 1.48, Co2 0.57 μB.", "The easy axis is c. Spins at right angles to it, along a, cost 0.334 meV per magnetic atom more, so K = 3.49 MJ/m³, to within about 0.09 from the k-points and how they are summed.", "In meV per magnetic atom, the energy along a less that along c is made of +0.326 from spin–orbit coupling in second variation with smearing, +0.005 from removing the smearing and +0.002 from the dipolar fields between the atoms (without a sample's shape). Half the change in each element's spin–orbit energy is W +0.380, Co −0.057. That splits what two elements cause together equally between them, and would add up to the first part if second order were exact.", "Orbital moments are means over a site's atoms, projected on orthogonalised (Löwdin) atomic orbitals, in second variation, and positive where parallel to the atom's spin.", "The dipolar part is summed over the spin density of the run without spin–orbit coupling. It leaves out each atom's field on itself, taking an atom to be all the points that lie nearest to it. With touching spheres as the atoms, it would be +0.003 meV per magnetic atom, in place of +0.002.", "In its projected form, r²SCAN sees the spin density only along the direction that is being tested, so a tilt of the spins away from that direction has no exchange field.", "The finest k-mesh has 6,912 points. The directions' energies are summed on it by tetrahedra, which have no smearing but converge more slowly with the k-mesh. The density, the spin and orbital moments and the elements' shares have a Gaussian smearing of 0.1 eV. The PAW data and the cutoff, of 561 eV, are the defaults of the DFT code.", "The remaining notes are on the crystal's structure and ground state.", "Another structure of this formula, a measured one (COD 1524836) in space group P6_3/mmc, lies 49 meV per atom below the crystal."]}, "run_times": {"this_property": ["r²SCAN single point (4 atoms, 864 k-points, spin-polarised): 9 s on 4 vCPUs (Intel Xeon).", "NumPy and SciPy, dipolar sum over the spin density: 2 s on 4 vCPUs (Intel Xeon).", "r²SCAN single point with force-theorem magnetic anisotropy, continued from the converged state (4 atoms, 864 k-points, 6,912-point k-mesh for the non-self-consistent bands, spin-polarised): 69 s on 4 vCPUs (Intel Xeon).", "Together these used 5.3 vCPU-minutes."]}}